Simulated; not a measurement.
{"formula": "Sr2CaPt7Si2", "space_group": "R-3m", "property": "optical response and colour of a metal", "method": {"name": "r²SCAN", "program": "dft", "known_error": "In our tests on 21 metals, its reflectance near 633 nm missed the measured one by 4 percentage points in the median, but by 19 to 28 in copper, TiN and AuAl₂, and in an earlier test by 38 in VN."}, "notes": ["The spectrum is that of independent particles, without local fields or spin–orbit coupling. The free electrons' damping isn't calculated, but taken as 0.1 eV. The transitions between bands are smeared by 0.1 eV, and their lifetimes, which would smooth peaks and dips, are left out.", "A reflectance is a flat surface's at normal incidence, and the colour is that of its mirror reflection in daylight. They and ε are means over polarisations. The film is free-standing and has that mean ε, and the sunlight is AM1.5G. The sphere is far smaller than the wavelength, and a value for a range is a mean over photon energy.", "The lowest plasmon is taken as the first energy at which ε₁ rises through zero with an ε₂ under 2, or under 5 if that zero is sharp."], "values": {"unscreened_plasma_energy_of_free_electrons_eV": 4.53, "least_unscreened_plasma_energy_over_polarisations_eV": 3.5, "polarisation_of_plasmon_and_onset": "along c", "lowest_plasmon_eV": null, "interband_onset_eV": null, "reflectance_percent": {"450 nm": 51, "550 nm": 53, "633 nm": 62, "650 nm": 64}, "permittivity_at_633_nm": {"ε1": -8.0, "ε2": 11}, "interband_ε2": {"0.5 eV": 56, "0.75 eV": 46, "1 eV": 36, "1.25 eV": 36, "1.5 eV": 25, "2 eV": 11, "3 eV": 9.4, "5 eV": 5.3}, "plasmonic_quality_−ε1/ε2_at_633_nm": 0.71, "colour_CIELAB": {"L*": 79, "a*": 3, "b*": 4, "C*": 5}, "sunlight_absorbed_by_an_opaque_piece_percent": 37, "daylight_through_a_10_nm_film_percent": 37, "width_of_hyperbolic_range_eV": 0.0, "absorption_of_a_small_sphere_in_water_um2_per_um3": {"400 to 700 nm": 23, "700 to 1350 nm": 4.3}, "mean_interband_ε2_from_800_to_2500_nm": 39}, "structure": {"cell": {"a": 5.609, "c": 24.697}, "sites": [["Sr", "6c", 0, 0, 0.1416], ["Ca", "3a", 0, 0, 0], ["Pt", "3b", 0, 0, 0.5], ["Pt", "18h", 0.165, 0.835, 0.4052], ["Si", "6c", 0, 0, 0.3317]], "relaxed_in": "r²SCAN", "starting_structure": "a guess, made by putting other elements into another crystal's structure, and relaxing or resizing it with learned potentials"}, "ground_state": {"method": "r²SCAN", "program": "dft", "energy_above_hull_meV_per_atom": 10, "magnetic_order": "none"}, "notes_on_the_results": {"notes": ["The free electrons' plasma energy is 4.53 eV (3.5 across c and 6.1 along c). The plasmon is given for light polarised along c, where the crystal conducts best. That polarisation's ε₁ first rises through zero at 4.43 eV, but with an ε₂ of 4.8 that is too damped to count as a plasmon. With such a loss a zero counts only if its width is under a fifth of its energy, and this one's width is more than that energy. That polarisation has no plasmon up to 24 eV.", "For light polarised along c, the ε₂ of the transitions between bands is already over 1 at 0.3 eV, the lowest energy that is looked at, so no onset is given.", "At 633 nm, by axis, ε is −4.1 + 12i across c and −16 + 10i along c. Depending on the polarisation, it reflects 53% across c and 78% along c, a contrast of 25 points.", "The absorption of a small sphere of it in water has no strong, clear peak between 0.5 and 5 eV, but rises to 54 μm² per μm³ by 5 eV. The sphere's plasmon needs ε₁ near −3.5 and a small ε₂.", "From 2.18 eV to 2.54 eV, ε₁ is negative for one polarisation and positive for another, and that is the widest of several such stretches. But to count as hyperbolic it has to be larger in size than ε₂ in both, and no such range is 0.05 eV wide. Within that stretch it comes nearest at 2.32 eV, where ε is 1.4 + 12i across c and −9.6 + 7.9i along c."]}, "run_times": {"this_property": ["r²SCAN single point with independent-particle optics (12 atoms, 320 k-points, 199 bands, k·p interpolation between the k-points): 3.1 min on 4 vCPUs (AMD EPYC)."]}}